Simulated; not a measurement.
{"formula": "TeO3", "space_group": "Pnna", "property": "lattice thermal conductivity", "of": {"temperature_K": 600}, "method": {"name": "the phonons' Boltzmann equation with three-phonon, four-phonon and isotope scattering, and wave-like tunnelling between branches, on forces from r²SCAN", "program": "The DFT code, phono3py 4.13 and FourPhonon 1.3, with our own scripts for the force constants", "known_error": "In our test of r²SCAN near 300 K on 44 crystals that are bonded in three dimensions, it lay typically 13% above single crystals' measured values and 50% above polycrystals', and one in ten was off by a factor of 2."}, "notes": ["The conductivity is a mean over directions, for the perfect lattice as it is at 0 K, whether or not that survives to this temperature.", "The force constants were fitted to the forces in 86 randomly displaced supercells, with Born charges found by perturbation theory with r²SCAN.", "The strongest bonds set the cubic forces' share, which says little of a loosely held atom.", "The carriers' medians are weighted by the heat that each mode carries, and that of the free path needn't be the product of the other two. These medians follow whichever modes still carry the heat, so more scattering can raise them.", "Branches are counted from the lowest at each wavevector.", "The phonons' mesh has 495 wavevectors, and a listed mode's share of the heat is that of all its equivalent wavevectors together. The modes nearest Γ also stand for the longer waves that the mesh misses, so their shares, and those of the lowest frequencies, depend on the mesh.", "Tunnelling between branches is in the conductivity, and is left out of the shares of the heat and of the medians.", "The grains' walls are taken to scatter every phonon. The values by axis within one grain have the bulk crystal's tunnelling.", "An element's sites are numbered in the order in which the structure lists them.", "Wavevectors q are in the reciprocal axes of the conventional cell.", "The values leave out spin–orbit coupling.", "The remaining notes are on the crystal's structure and ground state.", "The gap in r²SCAN is typically 20 to 30% too narrow, by our tests."], "structure": {"cell": {"a": 5.141, "b": 4.819, "c": 8.363}, "sites": [["Te", "4c", 0.25, 0, 0.0925], ["O", "4d", 0.1136, 0.25, 0.25], ["O", "8e", 0.065, 0.2133, 0.9266]], "relaxed_in": "r²SCAN", "starting_structure": "a calculated one from the Alexandria database"}, "values": {"conductivity_W_per_m_K": 9.4, "conductivity_by_axis_W_per_m_K": {"a": 10, "b": 8.6, "c": 9.2}, "isotopically_pure_conductivity_W_per_m_K": 9.5, "conductivity_in_100_nm_grains_W_per_m_K": 5.7, "conductivity_by_axis_within_one_100_nm_grain_W_per_m_K": {"a": 6.2, "b": 5.4, "c": 5.4}, "frequency_below_which_heat_is_carried_in_100_nm_grains_cm-1": {"50%": 79, "90%": 224}, "percent_of_heat_by_the_lowest_three_branches_in_100_nm_grains": 55, "lattice_thermal_diffusivity_mm2_per_s": 3.2, "isochoric_heat_capacity_MJ_per_m3_K": 2.89, "heat_carriers": {"median_free_path_nm": 45, "median_speed_km_per_s": 2.9, "median_lifetime_ps": 15, "percent_of_heat_capacity_that_carries_half_the_heat": 0.9}, "frequency_below_which_heat_is_carried_cm-1": {"50%": 57, "90%": 162}, "percent_of_heat_by_frequency_cm-1": {"0 to 25": 5, "25 to 50": 36, "50 to 75": 22, "75 to 100": 15, "100 to 125": 7, "125 to 150": 3, "150 to 175": 3, "175 to 200": 2, "200 to 225": 1, "225 to 250": 1, "over 250": 5}, "percent_of_heat_by_branch": {"1": 25, "2": 22, "3": 22, "4": 9, "5": 9, "6": 1, "7 to 48": 11}, "modes_that_carry_the_most_heat": [{"branch": 3, "at": "q = (1/9, 1/11, 0)", "equivalent_wavevectors": 4, "frequency_cm-1": 47, "speed_km_per_s": 5.6, "lifetime_ps": 44, "percent_of_heat": 3.8}, {"branch": 3, "at": "q = (1/9, 0, 0)", "equivalent_wavevectors": 2, "frequency_cm-1": 45, "speed_km_per_s": 6.1, "lifetime_ps": 54, "percent_of_heat": 3.3}, {"branch": 3, "at": "q = (0, 1/11, 0)", "equivalent_wavevectors": 2, "frequency_cm-1": 26, "speed_km_per_s": 4.1, "lifetime_ps": 130, "percent_of_heat": 2.9}, {"branch": 3, "at": "q = (0, 0, 1/5)", "equivalent_wavevectors": 2, "frequency_cm-1": 49, "speed_km_per_s": 6.0, "lifetime_ps": 41, "percent_of_heat": 2.8}, {"branch": 1, "at": "q = (1/9, 1/11, 0)", "equivalent_wavevectors": 4, "frequency_cm-1": 27, "speed_km_per_s": 3.2, "lifetime_ps": 84, "percent_of_heat": 2.4}, {"branch": 2, "at": "q = (1/9, 1/11, 1/5)", "equivalent_wavevectors": 8, "frequency_cm-1": 41, "speed_km_per_s": 3.2, "lifetime_ps": 38, "percent_of_heat": 2.0}, {"branch": 2, "at": "q = (1/9, 0, 1/5)", "equivalent_wavevectors": 4, "frequency_cm-1": 34, "speed_km_per_s": 3.1, "lifetime_ps": 71, "percent_of_heat": 2.0}, {"branch": 2, "at": "q = (1/9, 0, 0)", "equivalent_wavevectors": 2, "frequency_cm-1": 24, "speed_km_per_s": 3.3, "lifetime_ps": 110, "percent_of_heat": 1.9}], "heat_capacity_weighted_anharmonic_linewidth_percent_of_frequency": 2.2, "cubic_forces_at_classical_thermal_displacements_percent_of_harmonic": 18, "four_phonon_percent_of_heat_carrying_phonons_scattering": 12, "tunnelling_percent_of_conductivity": 4}, "ground_state": {"method": "r²SCAN", "program": "dft", "energy_above_hull_meV_per_atom": 42, "magnetic_order": "none"}, "notes_on_the_results": {"notes": ["The conductivity would be 17% higher without four-phonon scattering, and unchanged in the relaxation-time approximation.", "Our own correction for the longest sound waves, which phono3py's mesh samples poorly, gives 13% of the conductivity.", "Tunnelling isn't calculated again for the mean values without four-phonon scattering, with one isotope of each element and in grains, but is held at 0.36 W/(m K).", "By the fitted force constants, the lowest optical mode at Γ is 52 cm⁻¹, with 61% of its kinetic energy on O (47% on O1 and 15% on O2) and 39% on Te; and the lowest mode of the waves that double the cell, at q = (0, 0, 1/2), is 53 cm⁻¹, with 70% of its kinetic energy on Te and 30% on O (16% on O2 and 14% on O1).", "A separate calculation of its harmonic spectrum, by frozen waves, found no imaginary mode at its own wavevectors.", "The remaining notes are on the crystal's structure and ground state.", "The crystal lies 42 meV per atom above another structure of this formula, a measured one (COD 7035629) in space group R-3c."]}, "run_times": {"this_property": ["Drawing of randomly displaced supercells: 2 s on 4 vCPUs (Intel Xeon).", "r²SCAN single point, 30 runs: from 10 s (48 atoms, 6 k-points) to 29 s (80 atoms, 3 k-points) on 4 vCPUs (AMD EPYC), summing to 9.8 min.", "r²SCAN single point, 60 runs: from 8 s (64 atoms, 6 k-points) to 23 s (80 atoms, 2×2×2 k-mesh) on 16 vCPUs (AMD EPYC), summing to 15 min.", "r²SCAN DFPT permittivity and Born charges with their ground state (16 atoms, 72 k-points, further k-points of its own for the field's response): 54 s on 16 vCPUs (AMD EPYC).", "phono3py and FourPhonon, phonon Boltzmann transport with three-phonon scattering and randomly sampled four-phonon processes, after a fit of force constants to given forces (16 atoms, 495 three-phonon q-points): 3.8 min on 16 vCPUs (AMD EPYC).", "Together these used 5.9 vCPU-hours."]}}